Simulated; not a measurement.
{"formula": "ScMnRhSi2", "space_group": "I-4m2", "property": "Bader charges", "method": {"name": "r²SCAN, with Bader's analysis of the density", "program": "our DFT code", "known_error": "In our tests on over 100 crystals, our DFT code's and VASP's mean charges of an element differed by 0.01 e in the median, and by about 0.3 e at most, in perchlorates, where our DFT code's match a calculation with all the electrons."}, "notes": ["A Bader charge is not an oxidation state: in a salt it's usually smaller, and in an alloy it also counts how the atoms share the space.", "Our own script averages the atoms' charges, and gives any maximum of the density on a bond between two like atoms of a non-metal or metalloid to those atoms.", "Electrons between the atoms, as in an electride, count as an atom's unless the density has a maximum there.", "The remaining notes are on the crystal's structure and ground state.", "r²SCAN can give a metal moments that are too large, or that the real one lacks, and can choose the wrong order."], "caution": "The crystal's structure or ground state is in some doubt; see the notes after the results.", "structure": {"cell": {"a": 3.862, "c": 10.32}, "sites": [["Sc", "2a", 0, 0, 0], ["Mn", "2c", 0, 0.5, 0.25], ["Rh", "2d", 0, 0.5, 0.75], ["Si", "4e", 0, 0, 0.3883]], "relaxed_in": "r²SCAN", "starting_structure": "a calculated one from the Open Quantum Materials Database"}, "values": {"mean_charges_e": {"Sc": 1.62, "Mn": 0.5, "Rh": -1.22, "Si": -0.45}, "mean_basin_volumes_Å3": {"Sc": 11.4, "Mn": 11.9, "Rh": 19.8, "Si": 16.9}}, "ground_state": {"method": "r²SCAN", "program": "our DFT code", "energy_above_hull_meV_per_atom": 5, "magnetic_order": "antiferromagnetic"}, "notes_on_the_results": {"notes": ["The remaining notes are on the crystal's structure and ground state.", "In its magnetic order, a distortion strains the crystal by up to 0.2% and shifts atoms by up to 0.01 Å, which is averaged out in the structure that is given."]}, "run_times": {"this_property": ["Our DFT code, r²SCAN single point with Bader charges (10 atoms, 600 k-points, spin-polarised): 32 s on 16 vCPUs (AMD EPYC)."]}}